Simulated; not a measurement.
{"material": "amorphous Si₀.₉La₀.₁O₁.₆₇N₀.₁₉ on 4H-SiC", "family": "amorphous insulators on GaN and silicon carbide", "design": {"channel": "4H-SiC", "host": "Si", "guest": "La", "share": 0.1, "nitrogen": 0.1}, "what": "one periodic stack of amorphous Si₀.₉La₀.₁O₁.₆₇N₀.₁₉ and 4H-SiC(0001), with two interfaces", "formula": "La4C120H24N8O74Si154", "method": "Quenched from the melt with the learned potential PET-MAD, and partly relaxed in r²SCAN with the channel's inner planes held. The barriers use this stack's line-up, HSE06 edges for the channel, and dielectric-dependent PBE0 edges for the vibrating glass. The channel is two mirrored halves, whose backs are capped with hydrogen and face each other across a gap.", "check_against_measurements": {"summary": "Barriers for holes were compared with 18 photoemission values from three groups, mostly of simple oxides on GaN. A change of insulator within one group's values was 0.63 eV off, against 1.03 eV for predicting no change, but among the metal oxides alone it was hardly better than predicting no change. Barriers for electrons failed the same check (1.6 eV off, no better than no change), and oxynitrides, the interface's own dipole and the other properties are unchecked.", "properties": {"barrier for holes": {"bar": "missed, with an error in a change of 0.63 eV, where 0.5 was allowed and predicting no change gives 1.03", "least_change_taken_as_resolved": "0.65 eV"}}, "failed": {"barrier for electrons": "an error in a change of 1.63 eV, against a bar of 0.50 and 1.60 for predicting no change"}}, "known_limit": "Against 12 measured cases on GaN and SiC, ten of this method's conduction edges were within about 0.8 eV, as often high as low. MgO's was about 3 eV too low, and that of an oxide of Al and Ti 1.5 eV too high. So a change in the barrier for electrons between insulators was no better than predicting none.", "caveats": ["By our own rule, a cell is partly crystallised if its cations' strongest Bragg peak is over half a perfect crystal's. Glassy ones have 0.15 to 0.4 of it, and some lie between.", "The hybrid's gaps of these glasses can miss those of real films by about 2 eV either way. Silica's is 9.9 eV against a measured 8.9 (Afanas'ev and Stesmans, 2000), and MgO's barriers on GaN are 2.3 eV for holes and 0.1 for electrons, against a measured 1.2 and 2.8 (Supardan and colleagues, 2019)."], "against_photoemission": "This very pair wasn't compared. In the check's SiO₂ on 4H-SiC, the insulator's conduction edge over the channel's valence edge is 0.13 eV above one group's measured value, and the barrier for holes is 0.88 eV above one group's measured value. Nitrogen moves the valence edge, and this design may miss by another amount.", "quench_ps": 13.8, "partly_crystallised": false, "strongest_bragg_peak_of_the_cations": 0.223, "barriers_ev": {"electrons": 2.048, "holes": 2.316}, "r2scan_gap_at_one_k_point_ev": 2.135, "largest_force_left_ev_angstrom": 0.073, "structure_from_learned_potential": {"lattice_angstrom": [[9.228, 5.328, 0.0], [-9.228, 5.328, 0.0], [0.0, 0.0, 45.314]], "sites_fractional": [["Si", 0.9963, 0.5032, 0.6056], ["Si", 0.166, 0.8307, 0.6054], ["Si", 0.9953, 0.9971, 0.6027], ["Si", 0.1605, 0.3315, 0.6046], ["Si", 0.3295, 0.6733, 0.6061], ["Si", 0.3285, 0.1662, 0.6043], ["Si", 0.495, 0.5019, 0.606], ["Si", 0.6621, 0.8351, 0.606], ["Si", 0.5003, 0.0017, 0.6031], ["Si", 0.668, 0.337, 0.6047], ["Si", 0.8336, 0.6686, 0.6038], ["Si", 0.8205, 0.159, 0.6076], ["C", 0.163, 0.6649, 0.5901], ["C", 0.3312, 0.0005, 0.5915], ["C", 0.163, 0.1665, 0.5897], ["C", 0.3287, 0.5017, 0.5925], ["C", 0.4983, 0.8334, 0.5901], ["C", 0.4974, 0.3347, 0.5923], ["C", 0.6639, 0.6678, 0.5925], ["C", 0.8292, 0.999, 0.5912], ["C", 0.6653, 0.1699, 0.5904], ["C", 0.8314, 0.5017, 0.5901], ["C", 0.0003, 0.834, 0.5903], ["C", 0.9918, 0.3309, 0.5936], ["Si", 0.1661, 0.6661, 0.5492], ["Si", 0.3326, 0.9997, 0.5494], ["Si", 0.1661, 0.1665, 0.5487], ["Si", 0.3324, 0.5006, 0.5499], ["Si", 0.4997, 0.8329, 0.5492], ["Si", 0.4996, 0.3337, 0.5497], ["Si", 0.6659, 0.6671, 0.5498], ["Si", 0.8321, 1.0, 0.5495], ["Si", 0.6671, 0.1675, 0.5492], ["Si", 0.8334, 0.5004, 0.549], ["Si", 0.0004, 0.8332, 0.5489], ["Si", 0.9979, 0.3327, 0.5503], ["C", 0.1667, 0.5, 0.5354], ["C", 0.3333, 0.8333, 0.5354], ["C", 0.1667, 1.0, 0.5354], ["C", 0.3333, 0.3333, 0.5354], ["C", 0.5, 0.6667, 0.5354], ["C", 0.5, 0.1667, 0.5354], ["C", 0.6667, 0.5, 0.5354], ["C", 0.8333, 0.8333, 0.5354], ["C", 0.6667, 1.0, 0.5354], ["C", 0.8333, 0.3333, 0.5354], ["C", 0.0, 0.6667, 0.5354], ["C", 0.0, 0.1667, 0.5354], ["Si", 0.1667, 0.5, 0.4936], ["Si", 0.3333, 0.8333, 0.4936], ["Si", 0.1667, 1.0, 0.4936], ["Si", 0.3333, 0.3333, 0.4936], ["Si", 0.5, 0.6667, 0.4936], ["Si", 0.5, 0.1667, 0.4936], ["Si", 0.6667, 0.5, 0.4936], ["Si", 0.8333, 0.8333, 0.4936], ["Si", 0.6667, 1.0, 0.4936], ["Si", 0.8333, 0.3333, 0.4936], ["Si", 0.0, 0.6667, 0.4936], ["Si", 0.0, 0.1667, 0.4936], ["C", 0.1667, 0.6667, 0.4797], ["C", 0.3333, 0.0, 0.4797], ["C", 0.1667, 0.1667, 0.4797], ["C", 0.3333, 0.5, 0.4797], ["C", 0.5, 0.8333, 0.4797], ["C", 0.5, 0.3333, 0.4797], ["C", 0.6667, 0.6667, 0.4797], ["C", 0.8333, 0.0, 0.4797], ["C", 0.6667, 0.1667, 0.4797], ["C", 0.8333, 0.5, 0.4797], ["C", 0.0, 0.8333, 0.4797], ["C", 0.0, 0.3333, 0.4797], ["Si", 0.1667, 0.6667, 0.4381], ["Si", 0.3333, 0.0, 0.4381], ["Si", 0.1667, 0.1667, 0.4381], ["Si", 0.3333, 0.5, 0.4381], ["Si", 0.5, 0.8333, 0.4381], ["Si", 0.5, 0.3333, 0.4381], ["Si", 0.6667, 0.6667, 0.4381], ["Si", 0.8333, 0.0, 0.4381], ["Si", 0.6667, 0.1667, 0.4381], ["Si", 0.8333, 0.5, 0.4381], ["Si", 0.0, 0.8333, 0.4381], ["Si", 0.0, 0.3333, 0.4381], ["C", 1.0, 0.5, 0.4243], ["C", 0.1667, 0.8333, 0.4243], ["C", 0.0, 0.0, 0.4243], ["C", 0.1667, 0.3333, 0.4243], ["C", 0.3333, 0.6667, 0.4243], ["C", 0.3333, 0.1667, 0.4243], ["C", 0.5, 0.5, 0.4243], ["C", 0.6667, 0.8333, 0.4243], ["C", 0.5, 1.0, 0.4243], ["C", 0.6667, 0.3333, 0.4243], ["C", 0.8333, 0.6667, 0.4243], ["C", 0.8333, 0.1667, 0.4243], ["Si", 1.0, 0.5, 0.3825], ["Si", 0.1667, 0.8333, 0.3825], ["Si", 0.0, 0.0, 0.3825], ["Si", 0.1667, 0.3333, 0.3825], ["Si", 0.3333, 0.6667, 0.3825], ["Si", 0.3333, 0.1667, 0.3825], ["Si", 0.5, 0.5, 0.3825], ["Si", 0.6667, 0.8333, 0.3825], ["Si", 0.5, 1.0, 0.3825], ["Si", 0.6667, 0.3333, 0.3825], ["Si", 0.8333, 0.6667, 0.3825], ["Si", 0.8333, 0.1667, 0.3825], ["C", 0.1667, 0.6667, 0.3686], ["C", 0.3333, 0.0, 0.3686], ["C", 0.1667, 0.1667, 0.3686], ["C", 0.3333, 0.5, 0.3686], ["C", 0.5, 0.8333, 0.3686], ["C", 0.5, 0.3333, 0.3686], ["C", 0.6667, 0.6667, 0.3686], ["C", 0.8333, 0.0, 0.3686], ["C", 0.6667, 0.1667, 0.3686], ["C", 0.8333, 0.5, 0.3686], ["C", 0.0, 0.8333, 0.3686], ["C", 0.0, 0.3333, 0.3686], ["H", 0.1667, 0.6667, 0.345], ["H", 0.3333, 0.0, 0.345], ["H", 0.1667, 0.1667, 0.345], ["H", 0.3333, 0.5, 0.345], ["H", 0.5, 0.8333, 0.345], ["H", 0.5, 0.3333, 0.345], ["H", 0.6667, 0.6667, 0.345], ["H", 0.8333, 0.0, 0.345], ["H", 0.6667, 0.1667, 0.345], ["H", 0.8333, 0.5, 0.345], ["H", 0.0, 0.8333, 0.345], ["H", 0.0, 0.3333, 0.345], ["Si", 0.0033, 0.5081, 0.0001], ["Si", 0.1739, 0.8388, 0.0002], ["Si", 0.0044, 0.0037, 0.001], ["Si", 0.1699, 0.3339, 0.0006], ["Si", 0.3298, 0.6602, 0.999], ["Si", 0.3343, 0.1686, 0.0003], ["Si", 0.5066, 0.506, 0.0015], ["Si", 0.669, 0.8346, 0.0014], ["Si", 0.5056, 0.9997, 0.9985], ["Si", 0.6707, 0.3346, 0.9988], ["Si", 0.8353, 0.6733, 0.0006], ["Si", 0.8352, 0.1661, 0.0001], ["C", 0.17, 0.6685, 0.0143], ["C", 0.3412, 0.005, 0.0131], ["C", 0.1692, 0.169, 0.0153], ["C", 0.336, 0.5003, 0.0141], ["C", 0.4978, 0.8303, 0.0129], ["C", 0.504, 0.3355, 0.0126], ["C", 0.6704, 0.6709, 0.0157], ["C", 0.8359, 0.0016, 0.0145], ["C", 0.6691, 0.1682, 0.0133], ["C", 0.8342, 0.5032, 0.0129], ["C", 0.0037, 0.8363, 0.0138], ["C", 0.0014, 0.3371, 0.0123], ["Si", 0.1675, 0.6669, 0.0557], ["Si", 0.3351, 0.001, 0.0552], ["Si", 0.1671, 0.167, 0.0562], ["Si", 0.3337, 0.5003, 0.0558], ["Si", 0.4987, 0.8324, 0.0552], ["Si", 0.5007, 0.3334, 0.0553], ["Si", 0.6675, 0.6678, 0.0565], ["Si", 0.8338, 0.0002, 0.0559], ["Si", 0.6666, 0.1669, 0.0553], ["Si", 0.8334, 0.5005, 0.0553], ["Si", 0.0004, 0.8338, 0.0556], ["Si", 0.0, 0.334, 0.0551], ["C", 0.1667, 0.5, 0.0693], ["C", 0.3333, 0.8333, 0.0693], ["C", 0.1667, 1.0, 0.0693], ["C", 0.3333, 0.3333, 0.0693], ["C", 0.5, 0.6667, 0.0693], ["C", 0.5, 0.1667, 0.0693], ["C", 0.6667, 0.5, 0.0693], ["C", 0.8333, 0.8333, 0.0693], ["C", 0.6667, 1.0, 0.0693], ["C", 0.8333, 0.3333, 0.0693], ["C", 0.0, 0.6667, 0.0693], ["C", 0.0, 0.1667, 0.0693], ["Si", 0.1667, 0.5, 0.1111], ["Si", 0.3333, 0.8333, 0.1111], ["Si", 0.1667, 1.0, 0.1111], ["Si", 0.3333, 0.3333, 0.1111], ["Si", 0.5, 0.6667, 0.1111], ["Si", 0.5, 0.1667, 0.1111], ["Si", 0.6667, 0.5, 0.1111], ["Si", 0.8333, 0.8333, 0.1111], ["Si", 0.6667, 1.0, 0.1111], ["Si", 0.8333, 0.3333, 0.1111], ["Si", 0.0, 0.6667, 0.1111], ["Si", 0.0, 0.1667, 0.1111], ["C", 0.1667, 0.6667, 0.125], ["C", 0.3333, 0.0, 0.125], ["C", 0.1667, 0.1667, 0.125], ["C", 0.3333, 0.5, 0.125], ["C", 0.5, 0.8333, 0.125], ["C", 0.5, 0.3333, 0.125], ["C", 0.6667, 0.6667, 0.125], ["C", 0.8333, 0.0, 0.125], ["C", 0.6667, 0.1667, 0.125], ["C", 0.8333, 0.5, 0.125], ["C", 0.0, 0.8333, 0.125], ["C", 0.0, 0.3333, 0.125], ["Si", 0.1667, 0.6667, 0.1667], ["Si", 0.3333, 0.0, 0.1667], ["Si", 0.1667, 0.1667, 0.1667], ["Si", 0.3333, 0.5, 0.1667], ["Si", 0.5, 0.8333, 0.1667], ["Si", 0.5, 0.3333, 0.1667], ["Si", 0.6667, 0.6667, 0.1667], ["Si", 0.8333, 0.0, 0.1667], ["Si", 0.6667, 0.1667, 0.1667], ["Si", 0.8333, 0.5, 0.1667], ["Si", 0.0, 0.8333, 0.1667], ["Si", 0.0, 0.3333, 0.1667], ["C", 1.0, 0.5, 0.1805], ["C", 0.1667, 0.8333, 0.1805], ["C", 0.0, 0.0, 0.1805], ["C", 0.1667, 0.3333, 0.1805], ["C", 0.3333, 0.6667, 0.1805], ["C", 0.3333, 0.1667, 0.1805], ["C", 0.5, 0.5, 0.1805], ["C", 0.6667, 0.8333, 0.1805], ["C", 0.5, 1.0, 0.1805], ["C", 0.6667, 0.3333, 0.1805], ["C", 0.8333, 0.6667, 0.1805], ["C", 0.8333, 0.1667, 0.1805], ["Si", 1.0, 0.5, 0.2223], ["Si", 0.1667, 0.8333, 0.2223], ["Si", 0.0, 0.0, 0.2223], ["Si", 0.1667, 0.3333, 0.2223], ["Si", 0.3333, 0.6667, 0.2223], ["Si", 0.3333, 0.1667, 0.2223], ["Si", 0.5, 0.5, 0.2223], ["Si", 0.6667, 0.8333, 0.2223], ["Si", 0.5, 1.0, 0.2223], ["Si", 0.6667, 0.3333, 0.2223], ["Si", 0.8333, 0.6667, 0.2223], ["Si", 0.8333, 0.1667, 0.2223], ["C", 0.1667, 0.6667, 0.2362], ["C", 0.3333, 0.0, 0.2362], ["C", 0.1667, 0.1667, 0.2362], ["C", 0.3333, 0.5, 0.2362], ["C", 0.5, 0.8333, 0.2362], ["C", 0.5, 0.3333, 0.2362], ["C", 0.6667, 0.6667, 0.2362], ["C", 0.8333, 0.0, 0.2362], ["C", 0.6667, 0.1667, 0.2362], ["C", 0.8333, 0.5, 0.2362], ["C", 0.0, 0.8333, 0.2362], ["C", 0.0, 0.3333, 0.2362], ["H", 0.1667, 0.6667, 0.2598], ["H", 0.3333, 0.0, 0.2598], ["H", 0.1667, 0.1667, 0.2598], ["H", 0.3333, 0.5, 0.2598], ["H", 0.5, 0.8333, 0.2598], ["H", 0.5, 0.3333, 0.2598], ["H", 0.6667, 0.6667, 0.2598], ["H", 0.8333, 0.0, 0.2598], ["H", 0.6667, 0.1667, 0.2598], ["H", 0.8333, 0.5, 0.2598], ["H", 0.0, 0.8333, 0.2598], ["H", 0.0, 0.3333, 0.2598], ["O", 0.8574, 0.6792, 0.6397], ["O", 0.1983, 0.6697, 0.6896], ["O", 0.369, 0.4756, 0.9199], ["O", 0.4902, 0.0259, 0.7274], ["O", 0.8187, 0.1389, 0.9641], ["O", 0.9482, 0.9809, 0.8773], ["Si", 0.2509, 0.2352, 0.7094], ["O", 0.5385, 0.9946, 0.9626], ["O", 0.979, 0.4911, 0.873], ["O", 0.0245, 0.0283, 0.965], ["Si", 0.0708, 0.4122, 0.8836], ["N", 0.3831, 0.1059, 0.8314], ["Si", 0.1665, 0.7276, 0.7826], ["O", 0.508, 0.1444, 0.7781], ["N", 0.7517, 0.9209, 0.8195], ["Si", 0.4144, 0.0722, 0.7024], ["Si", 0.4916, 0.4989, 0.6772], ["O", 0.7807, 0.1247, 0.6427], ["Si", 0.248, 0.4757, 0.9407], ["Si", 0.3708, 0.7742, 0.8297], ["Si", 0.9476, 0.5998, 0.8924], ["O", 0.543, 0.6467, 0.6955], ["O", 0.7126, 0.0721, 0.7511], ["O", 0.7517, 0.3309, 0.7557], ["O", 0.9615, 0.8602, 0.8265], ["O", 0.9852, 0.5203, 0.6417], ["O", 0.1509, 0.301, 0.6407], ["O", 0.2646, 0.1307, 0.779], ["O", 0.0171, 0.4811, 0.7307], ["Si", 0.84, 0.6291, 0.7777], ["O", 0.1633, 0.1592, 0.9157], ["O", 0.301, 0.621, 0.9622], ["O", 0.3026, 0.1666, 0.6407], ["O", 0.0887, 0.7002, 0.9122], ["O", 0.5539, 0.8171, 0.7371], ["O", 0.9932, 0.6459, 0.7893], ["Si", 0.6718, 0.6819, 0.9505], ["Si", 0.6754, 0.173, 0.7713], ["Si", 0.5095, 0.4874, 0.9043], ["O", 0.7205, 0.013, 0.694], ["O", 0.3144, 0.1708, 0.9643], ["O", 0.9625, 0.6947, 0.6887], ["Si", 0.63, 0.973, 0.6599], ["O", 0.4438, 0.0815, 0.8844], ["Si", 0.1255, 0.0945, 0.8829], ["O", 0.133, 0.4728, 0.9167], ["O", 0.2535, 0.6742, 0.8041], ["O", 0.3346, 0.3832, 0.6913], ["Si", 0.1157, 0.0893, 0.7601], ["Si", 0.6621, 0.3426, 0.6754], ["O", 0.0468, 0.9601, 0.737], ["Si", 0.3517, 0.0588, 0.7964], ["O", 0.9995, 0.0666, 0.7856], ["Si", 0.1789, 0.6141, 0.7227], ["O", 0.7337, 0.1729, 0.8048], ["O", 0.4764, 0.8686, 0.6814], ["Si", 0.6912, 0.3592, 0.9272], ["La", 0.4728, 0.3711, 0.772], ["O", 0.5245, 0.5716, 0.7519], ["N", 0.1582, 0.9565, 0.8741], ["Si", 0.3152, 0.3919, 0.8503], ["Si", 0.1021, 0.6906, 0.947], ["O", 0.4459, 0.6933, 0.8443], ["Si", 0.9978, 0.6712, 0.6552], ["Si", 0.3191, 0.9868, 0.8608], ["Si", 0.7721, 0.1426, 0.8915], ["O", 0.7, 0.0961, 0.8587], ["Si", 0.6096, 0.9742, 0.7226], ["N", 0.4818, 0.4594, 0.868], ["O", 0.7143, 0.2479, 0.9059], ["O", 0.6602, 0.8495, 0.6424], ["O", 0.3625, 0.1792, 0.7184], ["N", 0.1771, 0.3253, 0.9626], ["O", 0.8156, 0.6819, 0.9643], ["O", 0.2853, 0.9395, 0.6865], ["O", 0.3748, 0.4207, 0.8162], ["O", 0.2091, 0.2213, 0.8592], ["O", 0.6803, 0.3335, 0.9622], ["La", 0.6152, 0.652, 0.8297], ["O", 0.2899, 0.8241, 0.8534], ["O", 0.534, 0.5378, 0.966], ["O", 0.1241, 0.1256, 0.6867], ["O", 0.3296, 0.6956, 0.6413], ["O", 0.6853, 0.3553, 0.6404], ["O", 0.4892, 0.5091, 0.6421], ["O", 0.5462, 0.177, 0.6812], ["O", 0.3009, 0.569, 0.7291], ["O", 0.5047, 0.928, 0.8166], ["O", 0.8979, 0.6928, 0.8718], ["O", 0.603, 0.447, 0.6868], ["Si", 0.886, 0.9182, 0.8021], ["O", 0.9471, 0.241, 0.8878], ["Si", 0.6823, 0.9924, 0.9494], ["Si", 0.8523, 0.4488, 0.7303], ["N", 0.1602, 0.8077, 0.6426], ["O", 0.7114, 0.0073, 0.9141], ["O", 0.7967, 0.3877, 0.6976], ["O", 0.7023, 0.514, 0.7979], ["O", 0.0099, 0.5346, 0.9635], ["Si", 0.304, 0.8063, 0.6667], ["La", 0.9062, 0.8599, 0.6966], ["La", 0.5784, 0.2745, 0.8584], ["O", 0.0081, 0.0074, 0.6398], ["O", 0.549, 0.3607, 0.9144], ["O", 0.2004, 0.4467, 0.861], ["O", 0.8298, 0.5835, 0.7426], ["N", 0.1826, 0.8422, 0.9636], ["N", 0.674, 0.8357, 0.9626], ["Si", 0.1691, 0.166, 0.9509], ["O", 0.1829, 0.2441, 0.7411], ["O", 0.2024, 0.7312, 0.7482], ["Si", 0.4759, 0.6503, 0.7282], ["O", 0.2345, 0.8939, 0.7915], ["Si", 0.9868, 0.8631, 0.8615], ["Si", 0.1508, 0.1558, 0.6512], ["Si", 0.6786, 0.0236, 0.8245], ["O", 0.8287, 0.7776, 0.7794], ["O", 0.5089, 0.9977, 0.6385], ["O", 0.6461, 0.6454, 0.9155], ["O", 0.8229, 0.5135, 0.9165]]}, "structure_after_r2scan": {"lattice_angstrom": [[9.228, 5.328, 0.0], [-9.228, 5.328, 0.0], [0.0, 0.0, 45.314]], "sites_fractional": [["Si", 0.9965, 0.5019, 0.6052], ["Si", 0.166, 0.8296, 0.6054], ["Si", 0.9955, 0.9967, 0.6026], ["Si", 0.161, 0.3313, 0.6045], ["Si", 0.3303, 0.6727, 0.6058], ["Si", 0.3289, 0.1654, 0.6041], ["Si", 0.4953, 0.5006, 0.6056], ["Si", 0.6622, 0.8336, 0.6054], ["Si", 0.5002, 0.0006, 0.603], ["Si", 0.6684, 0.3363, 0.6044], ["Si", 0.8339, 0.668, 0.6037], ["Si", 0.8209, 0.158, 0.6073], ["C", 0.1636, 0.6643, 0.59], ["C", 0.3313, 0.9997, 0.5916], ["C", 0.1633, 0.1661, 0.5897], ["C", 0.3291, 0.5011, 0.5924], ["C", 0.4985, 0.8328, 0.5899], ["C", 0.4978, 0.3339, 0.5922], ["C", 0.6641, 0.6665, 0.5924], ["C", 0.8298, 0.9983, 0.591], ["C", 0.6651, 0.1691, 0.5905], ["C", 0.8316, 0.5011, 0.59], ["C", 0.0004, 0.8337, 0.5903], ["C", 0.9924, 0.3301, 0.5935], ["Si", 0.1661, 0.666, 0.5492], ["Si", 0.3326, 0.9995, 0.5494], ["Si", 0.1661, 0.1665, 0.5487], ["Si", 0.3323, 0.5005, 0.5499], ["Si", 0.4997, 0.8328, 0.5491], ["Si", 0.4997, 0.3334, 0.5497], ["Si", 0.6661, 0.6668, 0.5497], ["Si", 0.8323, 0.9998, 0.5494], ["Si", 0.667, 0.1674, 0.5492], ["Si", 0.8334, 0.5003, 0.549], ["Si", 0.0005, 0.8332, 0.549], ["Si", 0.998, 0.3325, 0.5502], ["C", 0.1667, 0.5, 0.5354], ["C", 0.3333, 0.8333, 0.5354], ["C", 0.1667, 1.0, 0.5354], ["C", 0.3333, 0.3333, 0.5354], ["C", 0.5, 0.6667, 0.5354], ["C", 0.5, 0.1667, 0.5354], ["C", 0.6667, 0.5, 0.5354], ["C", 0.8333, 0.8333, 0.5354], ["C", 0.6667, 1.0, 0.5354], ["C", 0.8333, 0.3333, 0.5354], ["C", 0.0, 0.6667, 0.5354], ["C", 0.0, 0.1667, 0.5354], ["Si", 0.1667, 0.5, 0.4936], ["Si", 0.3333, 0.8333, 0.4936], ["Si", 0.1667, 1.0, 0.4936], ["Si", 0.3333, 0.3333, 0.4936], ["Si", 0.5, 0.6667, 0.4936], ["Si", 0.5, 0.1667, 0.4936], ["Si", 0.6667, 0.5, 0.4936], ["Si", 0.8333, 0.8333, 0.4936], ["Si", 0.6667, 1.0, 0.4936], ["Si", 0.8333, 0.3333, 0.4936], ["Si", 0.0, 0.6667, 0.4936], ["Si", 0.0, 0.1667, 0.4936], ["C", 0.1667, 0.6667, 0.4797], ["C", 0.3333, 0.0, 0.4797], ["C", 0.1667, 0.1667, 0.4797], ["C", 0.3333, 0.5, 0.4797], ["C", 0.5, 0.8333, 0.4797], ["C", 0.5, 0.3333, 0.4797], ["C", 0.6667, 0.6667, 0.4797], ["C", 0.8333, 0.0, 0.4797], ["C", 0.6667, 0.1667, 0.4797], ["C", 0.8333, 0.5, 0.4797], ["C", 0.0, 0.8333, 0.4797], ["C", 0.0, 0.3333, 0.4797], ["Si", 0.1667, 0.6667, 0.4381], ["Si", 0.3333, 0.0, 0.4381], ["Si", 0.1667, 0.1667, 0.4381], ["Si", 0.3333, 0.5, 0.4381], ["Si", 0.5, 0.8333, 0.4381], ["Si", 0.5, 0.3333, 0.4381], ["Si", 0.6667, 0.6667, 0.4381], ["Si", 0.8333, 0.0, 0.4381], ["Si", 0.6667, 0.1667, 0.4381], ["Si", 0.8333, 0.5, 0.4381], ["Si", 0.0, 0.8333, 0.4381], ["Si", 0.0, 0.3333, 0.4381], ["C", 1.0, 0.5, 0.4243], ["C", 0.1667, 0.8333, 0.4243], ["C", 0.0, 0.0, 0.4243], ["C", 0.1667, 0.3333, 0.4243], ["C", 0.3333, 0.6667, 0.4243], ["C", 0.3333, 0.1667, 0.4243], ["C", 0.5, 0.5, 0.4243], ["C", 0.6667, 0.8333, 0.4243], ["C", 0.5, 1.0, 0.4243], ["C", 0.6667, 0.3333, 0.4243], ["C", 0.8333, 0.6667, 0.4243], ["C", 0.8333, 0.1667, 0.4243], ["Si", 1.0, 0.5, 0.3825], ["Si", 0.1667, 0.8333, 0.3825], ["Si", 0.0, 0.0, 0.3825], ["Si", 0.1667, 0.3333, 0.3825], ["Si", 0.3333, 0.6667, 0.3825], ["Si", 0.3333, 0.1667, 0.3825], ["Si", 0.5, 0.5, 0.3825], ["Si", 0.6667, 0.8333, 0.3825], ["Si", 0.5, 1.0, 0.3825], ["Si", 0.6667, 0.3333, 0.3825], ["Si", 0.8333, 0.6667, 0.3825], ["Si", 0.8333, 0.1667, 0.3825], ["C", 0.1667, 0.6667, 0.3686], ["C", 0.3333, 0.0, 0.3686], ["C", 0.1667, 0.1667, 0.3686], ["C", 0.3333, 0.5, 0.3686], ["C", 0.5, 0.8333, 0.3686], ["C", 0.5, 0.3333, 0.3686], ["C", 0.6667, 0.6667, 0.3686], ["C", 0.8333, 0.0, 0.3686], ["C", 0.6667, 0.1667, 0.3686], ["C", 0.8333, 0.5, 0.3686], ["C", 0.0, 0.8333, 0.3686], ["C", 0.0, 0.3333, 0.3686], ["H", 0.1667, 0.6667, 0.345], ["H", 0.3333, 0.0, 0.345], ["H", 0.1667, 0.1667, 0.345], ["H", 0.3333, 0.5, 0.345], ["H", 0.5, 0.8333, 0.345], ["H", 0.5, 0.3333, 0.345], ["H", 0.6667, 0.6667, 0.345], ["H", 0.8333, 0.0, 0.345], ["H", 0.6667, 0.1667, 0.345], ["H", 0.8333, 0.5, 0.345], ["H", 0.0, 0.8333, 0.345], ["H", 0.0, 0.3333, 0.345], ["Si", 0.0026, 0.506, 1.0], ["Si", 0.1726, 0.8364, 0.9998], ["Si", 0.0038, 0.0017, 0.001], ["Si", 0.1695, 0.3317, 0.0005], ["Si", 0.3293, 0.6578, 0.9989], ["Si", 0.3341, 0.1664, 0.0002], ["Si", 0.5061, 0.5037, 0.0015], ["Si", 0.6684, 0.8323, 0.0014], ["Si", 0.5051, 0.9976, 0.9984], ["Si", 0.6705, 0.3324, 0.9988], ["Si", 0.8347, 0.6709, 0.0006], ["Si", 0.8342, 0.1637, 0.9999], ["C", 0.1697, 0.6666, 0.0143], ["C", 0.3405, 0.0028, 0.013], ["C", 0.1688, 0.167, 0.0153], ["C", 0.3357, 0.4983, 0.0141], ["C", 0.4974, 0.8284, 0.0128], ["C", 0.5037, 0.3336, 0.0126], ["C", 0.6699, 0.6688, 0.0157], ["C", 0.8356, 0.9999, 0.0145], ["C", 0.6687, 0.1665, 0.0133], ["C", 0.8339, 0.5013, 0.0129], ["C", 0.0029, 0.8346, 0.0138], ["C", 0.0009, 0.3351, 0.0121], ["Si", 0.1675, 0.6666, 0.0555], ["Si", 0.3352, 0.0006, 0.0551], ["Si", 0.167, 0.1667, 0.0561], ["Si", 0.3337, 0.4999, 0.0557], ["Si", 0.4984, 0.8319, 0.0551], ["Si", 0.5007, 0.333, 0.0551], ["Si", 0.6674, 0.6675, 0.0564], ["Si", 0.8338, 0.9998, 0.0558], ["Si", 0.6665, 0.1665, 0.0552], ["Si", 0.8332, 0.5002, 0.0552], ["Si", 0.0003, 0.8335, 0.0555], ["Si", 0.9998, 0.3336, 0.055], ["C", 0.1667, 0.5, 0.0693], ["C", 0.3333, 0.8333, 0.0693], ["C", 0.1667, 1.0, 0.0693], ["C", 0.3333, 0.3333, 0.0693], ["C", 0.5, 0.6667, 0.0693], ["C", 0.5, 0.1667, 0.0693], ["C", 0.6667, 0.5, 0.0693], ["C", 0.8333, 0.8333, 0.0693], ["C", 0.6667, 1.0, 0.0693], ["C", 0.8333, 0.3333, 0.0693], ["C", 0.0, 0.6667, 0.0693], ["C", 0.0, 0.1667, 0.0693], ["Si", 0.1667, 0.5, 0.1111], ["Si", 0.3333, 0.8333, 0.1111], ["Si", 0.1667, 1.0, 0.1111], ["Si", 0.3333, 0.3333, 0.1111], ["Si", 0.5, 0.6667, 0.1111], ["Si", 0.5, 0.1667, 0.1111], ["Si", 0.6667, 0.5, 0.1111], ["Si", 0.8333, 0.8333, 0.1111], ["Si", 0.6667, 1.0, 0.1111], ["Si", 0.8333, 0.3333, 0.1111], ["Si", 0.0, 0.6667, 0.1111], ["Si", 0.0, 0.1667, 0.1111], ["C", 0.1667, 0.6667, 0.125], ["C", 0.3333, 0.0, 0.125], ["C", 0.1667, 0.1667, 0.125], ["C", 0.3333, 0.5, 0.125], ["C", 0.5, 0.8333, 0.125], ["C", 0.5, 0.3333, 0.125], ["C", 0.6667, 0.6667, 0.125], ["C", 0.8333, 0.0, 0.125], ["C", 0.6667, 0.1667, 0.125], ["C", 0.8333, 0.5, 0.125], ["C", 0.0, 0.8333, 0.125], ["C", 0.0, 0.3333, 0.125], ["Si", 0.1667, 0.6667, 0.1667], ["Si", 0.3333, 0.0, 0.1667], ["Si", 0.1667, 0.1667, 0.1667], ["Si", 0.3333, 0.5, 0.1667], ["Si", 0.5, 0.8333, 0.1667], ["Si", 0.5, 0.3333, 0.1667], ["Si", 0.6667, 0.6667, 0.1667], ["Si", 0.8333, 0.0, 0.1667], ["Si", 0.6667, 0.1667, 0.1667], ["Si", 0.8333, 0.5, 0.1667], ["Si", 0.0, 0.8333, 0.1667], ["Si", 0.0, 0.3333, 0.1667], ["C", 1.0, 0.5, 0.1805], ["C", 0.1667, 0.8333, 0.1805], ["C", 0.0, 0.0, 0.1805], ["C", 0.1667, 0.3333, 0.1805], ["C", 0.3333, 0.6667, 0.1805], ["C", 0.3333, 0.1667, 0.1805], ["C", 0.5, 0.5, 0.1805], ["C", 0.6667, 0.8333, 0.1805], ["C", 0.5, 1.0, 0.1805], ["C", 0.6667, 0.3333, 0.1805], ["C", 0.8333, 0.6667, 0.1805], ["C", 0.8333, 0.1667, 0.1805], ["Si", 1.0, 0.5, 0.2223], ["Si", 0.1667, 0.8333, 0.2223], ["Si", 0.0, 0.0, 0.2223], ["Si", 0.1667, 0.3333, 0.2223], ["Si", 0.3333, 0.6667, 0.2223], ["Si", 0.3333, 0.1667, 0.2223], ["Si", 0.5, 0.5, 0.2223], ["Si", 0.6667, 0.8333, 0.2223], ["Si", 0.5, 1.0, 0.2223], ["Si", 0.6667, 0.3333, 0.2223], ["Si", 0.8333, 0.6667, 0.2223], ["Si", 0.8333, 0.1667, 0.2223], ["C", 0.1667, 0.6667, 0.2362], ["C", 0.3333, 0.0, 0.2362], ["C", 0.1667, 0.1667, 0.2362], ["C", 0.3333, 0.5, 0.2362], ["C", 0.5, 0.8333, 0.2362], ["C", 0.5, 0.3333, 0.2362], ["C", 0.6667, 0.6667, 0.2362], ["C", 0.8333, 0.0, 0.2362], ["C", 0.6667, 0.1667, 0.2362], ["C", 0.8333, 0.5, 0.2362], ["C", 0.0, 0.8333, 0.2362], ["C", 0.0, 0.3333, 0.2362], ["H", 0.1667, 0.6667, 0.2598], ["H", 0.3333, 0.0, 0.2598], ["H", 0.1667, 0.1667, 0.2598], ["H", 0.3333, 0.5, 0.2598], ["H", 0.5, 0.8333, 0.2598], ["H", 0.5, 0.3333, 0.2598], ["H", 0.6667, 0.6667, 0.2598], ["H", 0.8333, 0.0, 0.2598], ["H", 0.6667, 0.1667, 0.2598], ["H", 0.8333, 0.5, 0.2598], ["H", 0.0, 0.8333, 0.2598], ["H", 0.0, 0.3333, 0.2598], ["O", 0.8595, 0.6788, 0.6397], ["O", 0.2004, 0.6658, 0.6895], ["O", 0.3697, 0.4721, 0.9197], ["O", 0.5002, 0.0336, 0.7261], ["O", 0.8171, 0.1348, 0.9639], ["O", 0.9516, 0.9739, 0.8774], ["Si", 0.2523, 0.2331, 0.7098], ["O", 0.5381, 0.9917, 0.9625], ["O", 0.9818, 0.4853, 0.8727], ["O", 0.0242, 0.0253, 0.9649], ["Si", 0.0715, 0.4044, 0.8837], ["N", 0.385, 0.0951, 0.8315], ["Si", 0.168, 0.7193, 0.7826], ["O", 0.5096, 0.1354, 0.7782], ["N", 0.755, 0.9121, 0.82], ["Si", 0.4146, 0.0716, 0.7019], ["Si", 0.4935, 0.4979, 0.6766], ["O", 0.7807, 0.1209, 0.6424], ["Si", 0.2488, 0.4718, 0.9407], ["Si", 0.3721, 0.7645, 0.8297], ["Si", 0.9488, 0.5926, 0.8922], ["O", 0.5395, 0.6447, 0.6948], ["O", 0.7103, 0.0579, 0.7506], ["O", 0.7544, 0.3199, 0.7559], ["O", 0.969, 0.8564, 0.8266], ["O", 0.9866, 0.5183, 0.6414], ["O", 0.1512, 0.3009, 0.6407], ["O", 0.2673, 0.1243, 0.7789], ["O", 0.0156, 0.4715, 0.7295], ["Si", 0.8419, 0.6199, 0.7781], ["O", 0.1653, 0.155, 0.9156], ["O", 0.301, 0.617, 0.9622], ["O", 0.3019, 0.1651, 0.6405], ["O", 0.0888, 0.694, 0.9121], ["O", 0.5404, 0.808, 0.7367], ["O", 0.9948, 0.637, 0.7897], ["Si", 0.6717, 0.6787, 0.9505], ["Si", 0.6753, 0.1604, 0.7708], ["Si", 0.5105, 0.4823, 0.9046], ["O", 0.7217, 0.0055, 0.6935], ["O", 0.3141, 0.1664, 0.9642], ["O", 0.9606, 0.6853, 0.6888], ["Si", 0.6323, 0.9694, 0.6593], ["O", 0.4461, 0.0742, 0.8845], ["Si", 0.1289, 0.0868, 0.8831], ["O", 0.1327, 0.466, 0.9166], ["O", 0.2559, 0.6666, 0.8039], ["O", 0.3388, 0.379, 0.6912], ["Si", 0.1183, 0.0841, 0.7601], ["Si", 0.6614, 0.3414, 0.6749], ["O", 0.0503, 0.9565, 0.7366], ["Si", 0.3531, 0.0507, 0.7963], ["O", 0.0017, 0.06, 0.7856], ["Si", 0.1773, 0.6056, 0.7223], ["O", 0.7353, 0.1614, 0.8043], ["O", 0.4787, 0.8686, 0.6815], ["Si", 0.6908, 0.353, 0.9273], ["La", 0.4749, 0.3652, 0.7718], ["O", 0.5244, 0.5638, 0.7506], ["N", 0.1613, 0.9487, 0.8745], ["Si", 0.3183, 0.3846, 0.8505], ["Si", 0.1002, 0.6883, 0.947], ["O", 0.4444, 0.6807, 0.8442], ["Si", 0.9981, 0.6674, 0.655], ["Si", 0.3214, 0.9774, 0.861], ["Si", 0.7709, 0.1361, 0.8914], ["O", 0.701, 0.0888, 0.8585], ["Si", 0.6062, 0.9653, 0.7213], ["N", 0.4847, 0.4532, 0.8683], ["O", 0.714, 0.2419, 0.9059], ["O", 0.659, 0.845, 0.6417], ["O", 0.3617, 0.175, 0.7191], ["N", 0.1784, 0.3216, 0.9625], ["O", 0.8153, 0.6787, 0.9642], ["O", 0.2854, 0.9349, 0.687], ["O", 0.3783, 0.4108, 0.8165], ["O", 0.2144, 0.2132, 0.8594], ["O", 0.6819, 0.3295, 0.9622], ["La", 0.6194, 0.6471, 0.8298], ["O", 0.2919, 0.8148, 0.8535], ["O", 0.5337, 0.5352, 0.966], ["O", 0.1263, 0.126, 0.6868], ["O", 0.3315, 0.6969, 0.641], ["O", 0.6894, 0.3556, 0.6401], ["O", 0.4878, 0.5054, 0.6417], ["O", 0.5353, 0.1786, 0.6791], ["O", 0.2963, 0.5563, 0.7284], ["O", 0.5074, 0.9169, 0.8166], ["O", 0.8996, 0.6854, 0.8714], ["O", 0.6114, 0.4537, 0.686], ["Si", 0.8905, 0.9115, 0.8023], ["O", 0.946, 0.2338, 0.8878], ["Si", 0.681, 0.988, 0.9493], ["Si", 0.8508, 0.438, 0.7303], ["N", 0.1599, 0.8061, 0.6429], ["O", 0.7088, 0.0008, 0.914], ["O", 0.7897, 0.3748, 0.6979], ["O", 0.7035, 0.5059, 0.7983], ["O", 0.0088, 0.5321, 0.9633], ["Si", 0.3046, 0.8035, 0.6667], ["La", 0.915, 0.8597, 0.6949], ["La", 0.5775, 0.2669, 0.858], ["O", 0.0093, 0.0084, 0.6398], ["O", 0.5484, 0.3554, 0.9152], ["O", 0.1998, 0.4358, 0.8609], ["O", 0.8284, 0.5718, 0.7432], ["N", 0.1808, 0.8401, 0.9632], ["N", 0.6731, 0.8321, 0.9624], ["Si", 0.1695, 0.1622, 0.9509], ["O", 0.1841, 0.2404, 0.7415], ["O", 0.2007, 0.7212, 0.748], ["Si", 0.4715, 0.6421, 0.7276], ["O", 0.2364, 0.8864, 0.7909], ["Si", 0.9908, 0.8569, 0.8616], ["Si", 0.1522, 0.1567, 0.6512], ["Si", 0.6808, 0.0147, 0.8245], ["O", 0.832, 0.7692, 0.7801], ["O", 0.5095, 0.9942, 0.6385], ["O", 0.6471, 0.6408, 0.9156], ["O", 0.8224, 0.5066, 0.916]]}, "definitions": "The barrier for holes is the channel's valence edge less the insulator's, and that for electrons is the insulator's conduction edge less the channel's. By our own rule, the glass's valence edge passes over one filled level for every 20 anions, which in oxides usually puts it 0.2 to 0.7 eV under the highest, and with nitrogen can put it further. Its conduction edge passes over up to as many empty levels that are spread over fewer than ten atoms.", "run_times": ["r²SCAN and HSE06 on the channel's crystal (8 atoms): 8 s on 16 vCPUs (Intel Xeon).", "melt, quench and vibrations of the glass with PET-MAD, 6 runs (114 atoms): 1,972 to 2,677 s each on 4 vCPUs (AMD EPYC).", "r²SCAN relaxation of the glass in the DFT code, 6 runs (114 atoms): 191 to 504 s each on 16 vCPUs (Intel Xeon).", "levels of the glass in the DFT code, once with HSE06 and twice with dielectric-dependent PBE0, 6 runs (114 atoms): 348 to 663 s each on 16 vCPUs (Intel Xeon).", "melt and quench of the insulator on the channel with PET-MAD, 10 runs (288 atoms): 1,220 to 2,070 s each on 16 vCPUs (AMD EPYC).", "r²SCAN relaxation of the stack in the DFT code, 10 runs (384 atoms): 210 to 698 s each on 16 vCPUs (Intel Xeon)."]}